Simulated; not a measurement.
{"formula": "C9H15N3O6S", "space_group": "P-1", "property": "orbital make-up of the electronic states", "method": {"name": "r²SCAN+rVV10, with Löwdin's projections of the states", "program": "our DFT code", "known_error": "In our tests on 61 crystals, our DFT code and VASP agreed within 0.05 eV on a centre and 1 point on a share nine times in ten, but another choice of orbitals often changes a share by 10 to 60% of itself, and typically moves a centre by 0.1 eV, or by 0.3 for an early metal's d and 0.7 for a metal's p."}, "notes": ["Our DFT code projects the states on free atoms' orbitals, made orthogonal by Löwdin's method, and our own script averages over energy, so counts and shares are approximate.", "A shell's centre is the mean energy of the middle 80% of its filled states, over all its element's atoms, and its marks are the means around their 10% and 90% points. Its count includes its share of the bonds, so a formally empty shell has one too.", "Energies are from the valence-band top, and states are counted down to −12 eV. A shell may have gaps between its marks, so its centre is a mean and needn't be a level. Weight in a distant band can pull a mark far out, and the centre too.", "The shares of the highest filled and the lowest empty state are means over any states that are degenerate with them. Those within 0.3 eV can differ, since a flatter band nearby can outweigh that state.", "The rest of the states lies in shells that aren't named, such as most elements' outer s, or in no orbital, as between the atoms.", "The remaining notes are on the crystal's structure and ground state.", "In a crystal of molecules, the gap in r²SCAN+rVV10 was typically 35 to 45% narrower than by G₀W₀ in our tests."], "caution": "Some of these results are doubtful; see the notes after them.", "structure": {"cell": {"a": 5.542, "b": 10.569, "c": 11.091, "alpha": 67.17, "beta": 79.54, "gamma": 82.86}, "sites": [["C", "2i", 0.0162, 0.3368, 0.4233], ["C", "2i", 0.0444, 0.5546, 0.1844], ["C", "2i", 0.1233, 0.5466, 0.7894], ["C", "2i", 0.1702, 0.8586, 0.7112], ["C", "2i", 0.1787, 0.4352, 0.3983], ["C", "2i", 0.1892, 0.5464, 0.2763], ["C", "2i", 0.285, 0.7674, 0.6329], ["C", "2i", 0.2991, 0.8455, 0.4836], ["C", "2i", 0.36, 0.6601, 0.2443], ["H", "2i", 0.0566, 0.6387, 0.0893], ["H", "2i", 0.004, 0.162, 0.8423], ["H", "2i", 0.2094, 0.0537, 0.1637], ["H", "2i", 0.2226, 0.0492, 0.8049], ["H", "2i", 0.2328, 0.0951, 0.935], ["H", "2i", 0.2929, 0.4285, 0.4705], ["H", "2i", 0.3142, 0.9557, 0.4529], ["H", "2i", 0.2923, 0.2112, 0.7782], ["H", "2i", 0.2801, 0.2544, 0.1534], ["H", "2i", 0.3407, 0.9357, 0.1146], ["H", "2i", 0.3226, 0.3933, 0.0071], ["H", "2i", 0.4503, 0.8033, 0.4296], ["H", "2i", 0.4683, 0.729, 0.6581], ["H", "2i", 0.4667, 0.6534, 0.8898], ["H", "2i", 0.4954, 0.2464, 0.0293], ["O", "2i", 0.0615, 0.1343, 0.2639], ["O", "2i", 0.2571, 0.5487, 0.8691], ["O", "2i", 0.3123, 0.0355, 0.0892], ["O", "2i", 0.3308, 0.7658, 0.141], ["O", "2i", 0.3167, 0.9203, 0.7383], ["O", "2i", 0.5153, 0.6435, 0.3186], ["N", "2i", 0.1347, 0.6509, 0.6657], ["N", "2i", 0.1868, 0.1293, 0.8396], ["N", "2i", 0.4065, 0.3101, 0.0758], ["S", "2i", 0.0142, 0.8165, 0.4409]], "relaxed_in": "r²SCAN+rVV10", "starting_structure": "a measured one from the Crystallography Open Database"}, "values": {"filled_shells": {"C 2p": {"electrons_per_atom": 2.5, "centre_eV": -5.8, "lower_mark_eV": -10.2, "upper_mark_eV": -1.9}, "H 1s": {"electrons_per_atom": 0.5, "centre_eV": -7.19, "lower_mark_eV": -9.5, "upper_mark_eV": -4.2}, "O 2p": {"electrons_per_atom": 4.8, "centre_eV": -3.37, "lower_mark_eV": -7.5, "upper_mark_eV": -1.0}, "N 2p": {"electrons_per_atom": 3.9, "centre_eV": -7.37, "lower_mark_eV": -9.6, "upper_mark_eV": -3.3}, "S 3p": {"electrons_per_atom": 3.9, "centre_eV": -3.2, "lower_mark_eV": -7.1, "upper_mark_eV": -0.2}}, "shares_within_0.3_eV_of_the_valence_band_top_percent": {"C 2p": 49, "S 3p": 34, "O 2p": 14, "H 1s": 2, "the rest": 1}, "shares_within_0.3_eV_of_the_conduction_band_bottom_percent": {"C 2p": 64, "O 2p": 14, "N 2p": 12, "S 3p": 4, "H 1s": 1, "the rest": 5}, "shares_of_the_highest_filled_state_percent": {"C 2p": 53, "S 3p": 27, "O 2p": 16, "N 2p": 1, "H 1s": 1, "the rest": 1}, "shares_of_the_lowest_empty_state_percent": {"C 2p": 65, "O 2p": 14, "N 2p": 12, "S 3p": 2, "H 1s": 2, "the rest": 5}}, "ground_state": {"method": "r²SCAN+rVV10", "program": "our DFT code", "energy_above_hull_meV_per_atom": 113, "magnetic_order": "none"}, "notes_on_the_results": {"notes": ["What a shell has below the lowest energy that is counted, as in the 2s bands of N, O and F, is left out, so its count can be short. That limit may run through a band here, so the marks and centres of C 2p may depend on it.", "The remaining notes are on the crystal's structure and ground state.", "Its volume ends 6% smaller than in the measured structure from which it began. The calculation leaves out thermal and zero-point expansion."]}, "run_times": {"this_property": ["Our DFT code, r²SCAN+rVV10 single point with density of states (68 atoms, 45 k-points, 360-point k-mesh for the density of states): 4.1 min on 16 vCPUs (Intel Xeon)."]}}